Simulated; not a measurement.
{"film": "amorphous InGaZnO₄ of low density (5.24 g/cm³)", "defect": "a proton", "series": "Protons in whole cells of amorphous In–Ga–Zn oxides, from film to film", "method": "Plane-wave PAW DFT in our DFT code, at the one k-point (¼, ¼, ¼) and at the film's own fixed lattice. r²SCAN found the structures, with the middle of a smooth cutoff at 330 eV in the searches and then at 540 eV. HSE06, DD-PBE0 and HISS are single points at those structures, at 510 eV. DD-PBE0 has 1/ε∞ = 0.307 of exact exchange, by the film's calculated ε∞, and HISS is a double range-separated hybrid. An even number of electrons was relaxed without spin, and then tested for a lower magnetic state in r²SCAN, but not in the hybrids. \"HSE06, relaxed\" has each structure converged again in HSE06. The search alone was at the k-point (½, ½, ½). A site is named by the metals about its O in the perfect film. The proton was relaxed from three starts on every O, and from more on the lower ones, with no anneal of the film. The hydride was relaxed in holes throughout the cell, and again about the lowest. A minimum or a hop wasn't kept if its atoms that move over 0.5 Å are 20 or more, and form a chain across the cell, and so join their own images. A glass can relax for good when it's disturbed. So at low or limiting minima the defect was undone and the film relaxed, and any gain of over 0.05 eV was added back there, and at each minimum that is nearer to that film than to the first. That test can miss a gain, so a low site may still owe some of its depth to one. It can also find a gain that a form hadn't taken, which puts that form too high. At −1, H was also searched throughout the cell as a hydroxyl beside two electrons that metals trap, mostly by drawing two metals together as the O between them made way. That search was at (¼, ¼, ¼), and passed over any form whose undoing left the glass itself lower. Each such form has its own correction for images. It had no hops, so how fast it arises is unknown. The table's energies are r²SCAN single points at 540 eV on the search's structures. An O's lowest minimum may also be one that the search for hops came upon, and the low sites were searched hardest. The cell's lowest were relaxed again at 540 eV. A linear fit of ours, of the hybrids' energies to interatomic distances, then picked any further minima of charge +1 that a hybrid might put under the lowest, and up to three of those were converged too. One was passed over if it lay in another relaxed film, or if its own or a neighbour's undoing showed a gain in r²SCAN, or by that fit one of over half its depth in a hybrid. No value is the fit's. A formation energy has the Fermi level at the same method's conduction edge, with the atoms at rest, counts O from ½O₂ and H from ½H₂, and has Kumagai and Oba's correction for a charge's images, as the mean over the cell's converged structures at that charge. The level is the Fermi level at which the lowest forms that were found at the two charges tie, wherever they lie in the cell. It's counted from that edge, so one in the gap is negative. Lengths, charges and harmonic wavenumbers are r²SCAN's. In, Ga and Zn count as bonded to O within 2.65, 2.35 and 2.5 Å, and to H within 2.45, 2.2 and 2.25. A bond to O is broken or made if it passes that by 0.15 Å on both sides.", "film's_making": "The film is modelled by 8 cubic, periodic and stoichiometric cells of 168 atoms, with no surface and no hydrogen of their own. A learned potential cooled each from a melt, at 10 K/ps from 1,900 to 700 K, in a swollen box that it then released, which left it less dense, with wider voids. r²SCAN relaxed the cells to zero pressure, though a cube keeps a shear stress of about 1 GPa, and aged them: it put a vacancy (neutral, and +2) or a proton at each O, or a hydride beside each metal atom, relaxed, undid that and relaxed again, and kept any form that was over 0.04 eV lower with no O–O or metal–metal bond. A wider search can still find lower ones. A sputtered or ALD film isn't made so, and its structure may differ.", "known_errors": "In six cells of different compositions, r²SCAN's search for the proton went on with more starts at every O and about 70% more hops, which lowered the lowest site in one, by 0.06 eV. An anneal by a learned potential, of 32 ps at up to 900 K, then led to a deeper site in two, by 0.12 and 0.18 eV (9 and 15% of the long-range barrier), or in all six, by up to 0.5, if changes that span the cell count. None of those cells was of lowered density. Some of a site's depth in a hybrid may be a gain of the film's that r²SCAN lacks. The remaining tests were of defects at single sites in such films. Forms in five compositions were relaxed again in cells eight times as large, in r²SCAN at the lower cutoff and with no new search. Some bare vacancies then gave their electrons to the band, and fell by 0.4 to 1.5 eV (30% of r²SCAN's gap or more), so the small cell can hold forms that a film wouldn't. They were all three neutral ones whose filled level lay within 0.3 eV of the conduction edge, three of 13 from there to 0.7, and seven of nine at +1 within 0.6, but none of 13 deeper forms. With electrons kept at the defect, 39 levels moved by 0.05 eV (root mean square; 4% of that gap), and 81 formation energies by 0.06, but 20 others, in which more than five atoms move over 0.5 Å, by 0.18 (15%). At the same structures, 16 r²SCAN levels differed in VASP by 0.04 eV, and 40 formation energies by 0.07 (root mean squares; 3 and 5% of the gap). From each method's conduction edge, 29 levels lay on average 0.57 eV higher in r²SCAN than in the RPA with G₀W₀'s edge, and 0.40 higher in HSE06 (19 and 14% of G₀W₀'s gap). DD-PBE0's and HISS's differed from the RPA's by 2 and 5% of it (root mean squares), though their gaps are 17% wider. Those tests were made before the hydroxyl was searched at −1. With about twice the starts its energy stayed within 0.05 eV at 17 of 24 sites, fell at six, by up to 0.3 eV (about 25% of r²SCAN's gap), and rose at one, by 0.4. A site then also starts from the whole cell's other minima, which lowered about one in eight, by a median of 0.3 eV and up to 1.2. Others may be missed by as much. In cells eight times as large, 20 forms with two electrons trapped beside one H were relaxed again too. Five of the nine whose filled level lay over r²SCAN's conduction edge or within 0.3 eV of it gave them to the band, but none of 11 deeper ones. With their electrons kept, their levels moved by 0.05 eV (root mean square; 3% of r²SCAN's gap). With the hydroxyl, 13 r²SCAN levels differed in VASP by 0.02 eV (2% of the gap), and 11 lay on average 0.57 eV over the RPA's, HSE06's 0.36 over, DD-PBE0's 0.04 under and HISS's 0.06 over (19, 12, 1 and 2% of G₀W₀'s gap). The correction for images puts its whole charge at the H, which by a model of two point charges lowers its level by about 0.02 eV.", "lab_check": "We found no measured thermodynamic level or formation energy of this defect in an amorphous film, so those and their trends with composition are unchecked. r²SCAN and HSE06 make H a shallow donor in crystalline ZnO, In₂O₃ and β-Ga₂O₃, as H or muonium is observed to be, while DD-PBE0 and HISS put its (+1/−1) level 0.3 eV under β-Ga₂O₃'s conduction edge. In dense amorphous InGaZnO₄ each method makes the lowest H⁺ stabler than the lowest H⁻ up to the conduction edge, in all eight cells, and in HSE06 no neutral atom was stable at any of 58 sites, as measured carriers and muons imply. A hydroxyl beside two trapped electrons, which was searched after that check, is stabler than the cell's lowest H⁺ at the edge in one of them in DD-PBE0 and HISS, and in none in r²SCAN or HSE06. With no bar set, H⁻'s filled level there (at the 50 or so sites where it stood out from the valence band) was on average 27% shallower in HSE06 than a measured state that grows with H but may be OH's, and 3 to 6% deeper in HISS and DD-PBE0. Five of hydrogen's harmonic wavenumbers in crystalline ZnO and In₂O₃ were 5.3% from measured ones in r²SCAN (root mean square, with the stretches' anharmonicity taken out), which just misses our bar of 5%. HSE06's gap of amorphous InGaZnO₄ is 21% under measured ones, and DD-PBE0's and HISS's are 8 to 9% over.", "cell": {"name": "cell 3", "atoms": "In24 Ga24 Zn24 O96", "side_Å": 13.47, "film's_density_g/cm³": 5.24, "defects_per_cm³": "4e+20"}, "table_in_r²SCAN": {"columns": "the O and its metals; and at its lowest minimum, H's distances to that O and to the next in Å, the furthest move of an atom of the film in Å, and the energy. Energies are in eV, over the table's lowest.", "rows": ["72 Ga2Zn 0.979 2.31 0.2 1.22", "73 In2GaZn 0.967 2.47 0.9 0.58", "74 In2Zn 0.968 2.41 0.4 0.43", "75 In2Ga 0.970 2.79 0.6 1.41", "76 InGa2 0.986 1.99 0.6 1.21", "77 InZn3 1.000 1.77 0.8 1.28", "78 InGaZn 0.967 2.40 0.7 0.79", "79 In3Zn 0.986 2.02 1.0 0.63", "80 In3 0.973 2.33 0.2 0.74", "81 InZn3 0.976 2.25 0.8 0.56", "82 InGa2 0.988 1.94 0.5 1.47", "83 In2Zn2 0.999 1.62 1.0 0.41", "84 In2Zn 0.994 1.71 0.4 1.49", "85 GaZn2 1.005 1.68 1.4 0.32", "86 In2Zn2 1.028 1.53 0.8 0.70", "87 InZn3 0.978 2.10 0.8 0.53", "88 Ga2Zn 0.979 1.96 1.6 0.32", "89 Ga3 0.969 2.81 0.8 1.34", "90 InGaZn 0.969 2.60 1.1 0.94", "91 In2Zn 0.981 1.91 1.6 0.49", "92 InGaZn 1.004 1.64 0.9 0.85", "93 InZn2 0.972 2.16 2.2 0.35", "94 In2GaZn 0.984 1.94 0.7 1.05", "95 InGa2Zn 0.984 1.89 1.5 0.29", "96 In2GaZn 0.981 2.04 1.0 2.16", "97 In2Zn 0.971 2.23 0.8 0.21", "98 In2Zn 0.987 1.81 0.3 1.08", "99 InGa2Zn 0.974 2.18 0.9 0.90", "100 InGa2Zn 1.033 1.60 0.6 1.78", "101 In3Zn 1.003 1.65 1.5 0.00", "102 In2Ga 0.969 2.46 0.9 1.25", "103 InGaZn 0.992 1.96 0.6 1.44", "104 Ga3 0.979 2.54 0.3 1.77", "105 InZn2 0.971 2.41 0.6 1.24", "106 Ga2 0.983 2.08 0.9 0.93", "107 Ga2Zn 1.026 1.55 0.3 0.85", "108 In3Zn 0.980 2.05 0.5 0.43", "109 In3 0.967 2.73 0.9 0.60", "110 Ga2Zn 1.004 1.79 0.5 1.37", "111 In2Zn2 1.000 1.60 1.3 1.03", "112 Ga2Zn 0.977 2.01 0.8 0.70", "113 InGa2 1.001 1.81 0.7 1.21", "114 InZn3 0.975 2.21 0.6 1.72", "115 InGa2 0.971 2.65 0.9 1.15", "116 In2Ga 0.995 1.75 0.5 0.91", "117 Ga2Zn2 0.980 2.23 1.0 1.49", "118 GaZn3 0.968 2.85 1.0 1.31", "119 Ga2Zn 0.974 2.00 1.2 1.41", "120 In2Ga 1.003 1.59 0.6 1.06", "121 Ga2Zn 0.975 2.37 0.6 1.44", "122 In4 0.978 2.17 0.8 1.16", "123 InGaZn 0.972 2.42 0.4 1.23", "124 InGa2 0.975 2.11 0.6 0.35", "125 In2Ga 0.975 1.90 0.8 0.60", "126 In3Zn 0.976 2.11 1.0 0.53", "127 InGa2 1.017 1.66 0.8 0.74", "128 GaZn2 1.009 1.61 1.3 0.67", "129 In2Zn 1.043 1.54 0.9 0.95", "130 InGa2 0.973 2.52 0.3 1.51", "131 InGa2Zn 0.992 1.78 1.4 0.75", "132 InZn2 0.980 2.21 0.7 0.27", "133 InGa2 0.964 2.69 1.2 0.81", "134 In2Ga 0.971 2.22 0.3 1.16", "135 InGaZn 0.970 2.63 0.3 1.13", "136 In2GaZn 0.968 2.23 0.8 0.91", "137 InGaZn 0.974 2.41 0.7 0.79", "138 In2Zn 0.981 2.02 0.3 0.06", "139 In2GaZn 0.997 1.74 0.8 0.51", "140 Ga2Zn 0.963 3.11 0.8 1.01", "141 Ga2Zn 1.013 1.69 0.7 0.73", "142 InZn2 0.974 2.49 0.9 0.98", "143 InGa2 0.997 1.90 0.5 0.87", "144 In2Zn2 0.986 2.06 0.9 1.32", "145 InGa2 0.981 2.12 0.3 1.90", "146 In3 0.968 2.32 0.9 0.73", "147 In3 1.013 1.58 0.3 0.81", "148 In2Ga2 1.001 1.75 1.1 1.14", "149 InGaZn 0.967 2.65 0.3 0.87", "150 InGa2 0.977 2.33 0.3 1.31", "151 InGa2 1.010 1.75 0.3 0.40", "152 InGaZn2 1.000 1.65 1.4 0.89", "153 GaZn2 0.972 2.41 0.3 0.74", "154 In2Zn2 0.965 2.92 1.0 0.48", "155 InZn2 0.974 2.08 0.9 0.45", "156 Ga2Zn 1.024 1.51 1.4 0.76", "157 In2Zn2 0.979 2.17 1.0 1.12", "158 Ga2Zn 0.983 2.29 1.0 1.28", "159 InGaZn2 0.976 2.18 0.8 1.18", "160 GaZn2 0.977 2.44 0.7 0.82", "161 In2Ga 0.988 1.99 0.6 1.45", "162 Ga2Zn 0.970 2.43 0.5 1.41", "163 In3Zn 0.986 2.03 0.7 1.72", "164 InGaZn 1.003 1.66 1.6 0.09", "165 InGa2Zn 0.983 1.79 0.9 1.58", "166 In2Ga 0.994 2.02 0.6 0.69", "167 In3Zn 0.973 2.13 0.6 0.70"], "mean_eV": 0.94, "standard_deviation_eV": 0.44, "mean_by_metals_eV": {"GaZn2": "0.64 at 4 sites", "InZn2": "0.66 at 5 sites", "In3Zn": "0.67 at 6 sites", "In2Zn": "0.67 at 7 sites", "In3": "0.72 at 4 sites", "In2Zn2": "0.84 at 6 sites", "InGaZn": "0.90 at 9 sites", "InZn3": "1.02 at 4 sites", "Ga2Zn": "1.04 at 12 sites", "In2GaZn": "1.04 at 5 sites", "InGa2Zn": "1.06 at 5 sites", "In2Ga": "1.07 at 8 sites", "InGa2": "1.08 at 12 sites"}}, "cell's_gap_eV": {"r²SCAN": 1.25, "HSE06": 2.36, "DD-PBE0": 3.6, "HISS": 3.22, "HSE06, relaxed": 2.39}, "lowest_at_charge_+1": [{"site": "O 101 (In3Zn)", "its_metals_in_the_perfect_film_(and_how_many_O_each_has)": "Zn at 2.02 Å (4 O), In at 2.06 Å (5 O), In at 2.20 Å (6 O), In at 2.64 Å (5 O)", "hydrogen_is": "a hydroxyl", "hydrogen": [{"nearest_O_Å": 1.002, "next_O_Å": 1.66, "between_those_O_Å": 2.62, "nearest_O's_metals": "In at 2.14 Å (6 O), In at 2.38 Å (5 O), In at 2.44 Å (6 O)", "Bader_charge_e": 0.61}], "H's_wavenumbers_cm⁻¹": [2981, 1105, 1070], "film's_change": {"furthest_move": "Zn by 1.51 Å", "move_over_0.5_Å": "2 Zn, 3 O and 1 In", "bonds_broken": "2 In–O and 1 Zn–O", "bonds_made": "1 In–O and 2 Zn–O"}, "atoms_within_3.5_Å_xyz": "H 0.00 0.00 0.00; O -0.33 -0.94 0.04; O 0.30 1.56 0.46; Ga -0.22 1.13 2.24; In -2.62 -0.34 0.22; Zn -0.69 2.32 -1.10; In 0.12 -2.11 -1.69; O -2.17 1.17 -1.20; In 1.34 -1.85 1.57; O 1.17 -0.02 2.60; O -2.00 0.70 1.94; O 1.87 -0.87 -2.46; O 1.03 2.25 -2.09; O 2.00 -2.58 -0.32; In 2.08 2.56 -0.06", "formation_energy_eV": {"r²SCAN": -1.26, "HSE06": -1.18, "DD-PBE0": -0.68, "HISS": -0.88, "HSE06, relaxed": -1.12}}, {"site": "O 101 (In3Zn)", "its_metals_in_the_perfect_film_(and_how_many_O_each_has)": "Zn at 2.02 Å (4 O), In at 2.06 Å (5 O), In at 2.20 Å (6 O), In at 2.64 Å (5 O)", "hydrogen_is": "a hydroxyl", "hydrogen": [{"nearest_O_Å": 0.988, "next_O_Å": 1.76, "between_those_O_Å": 2.7, "nearest_O's_metals": "In at 2.14 Å (6 O), In at 2.35 Å (5 O), In at 2.51 Å (6 O)", "Bader_charge_e": 0.6}], "H's_wavenumbers_cm⁻¹": [3265, 1040, 976], "film's_change": {"furthest_move": "Zn by 1.55 Å", "move_over_0.5_Å": "2 Zn, 5 O and 1 In", "bonds_broken": "3 In–O and 2 Zn–O", "bonds_made": "1 In–O and 4 Zn–O"}, "atoms_within_3.5_Å_xyz": "H 0.00 0.00 0.00; O -0.36 -0.91 0.13; O 0.35 1.68 0.39; Ga -0.20 1.22 2.18; In 0.09 -2.15 -1.56; Zn -0.65 2.27 -1.23; In -2.63 -0.35 0.33; O -2.17 1.17 -1.10; O 1.18 0.06 2.59; In 1.36 -1.85 1.71; O -1.97 0.72 2.02; O 1.81 -0.87 -2.35; O 1.97 -2.56 -0.18; In 3.25 -0.89 -0.69; In 2.17 2.67 0.26", "formation_energy_eV": {"r²SCAN": -1.24, "HSE06": -1.15, "DD-PBE0": -0.64, "HISS": -0.84, "HSE06, relaxed": -1.1}}], "lowest_H⁻_at_charge_−1,_from_174_starts": [{"hydrogen_is": "H on metal", "hydrogen": [{"nearest_O_Å": 2.878, "its_metals": "Zn at 1.71 Å (3 O), Zn at 1.75 Å (3 O)", "Bader_charge_e": -0.44}], "H's_wavenumbers_cm⁻¹": [1396, 850, 574], "film's_change": {"furthest_move": "Zn by 0.81 Å", "move_over_0.5_Å": "2 Zn, 3 O and 1 In", "bonds_broken": "2 In–O and 1 Zn–O", "bonds_made": "1 In–O and 1 Zn–O"}, "atoms_within_3.5_Å_xyz": "H 0.00 0.00 0.00; Zn -1.31 1.04 -0.33; Zn 0.80 -0.54 1.46; O -0.55 2.77 0.54; O -0.04 0.47 2.91; O 2.77 -0.44 0.91; O -2.98 0.25 0.27; O 0.70 -2.32 2.30; Ga 3.29 0.41 -0.65; Zn -0.33 2.30 2.47; O -2.09 1.84 -2.01", "formation_energy_eV": {"r²SCAN": 0.39, "HSE06": 0.19, "DD-PBE0": -0.28, "HISS": -0.02, "HSE06, relaxed": 0.15}}, {"hydrogen_is": "H on metal", "hydrogen": [{"nearest_O_Å": 2.894, "its_metals": "Zn at 1.70 Å (3 O), Zn at 1.78 Å (3 O)", "Bader_charge_e": -0.44}], "H's_wavenumbers_cm⁻¹": [1373, 830, 580], "film's_change": {"furthest_move": "O by 0.87 Å", "move_over_0.5_Å": "1 O and 2 Zn", "bonds_broken": "1 Zn–O", "bonds_made": "1 In–O"}, "atoms_within_3.5_Å_xyz": "H 0.00 0.00 0.00; Zn -1.31 1.03 -0.31; Zn 0.80 -0.59 1.48; O -0.58 2.78 0.56; O -0.08 0.42 2.89; O 2.76 -0.47 0.91; O -2.98 0.22 0.29; O 0.78 -2.43 2.19; Zn -0.37 2.26 2.48; Ga 3.32 0.42 -0.62; O -2.13 1.85 -1.99", "formation_energy_eV": {"r²SCAN": 0.46, "HSE06": 0.29, "DD-PBE0": -0.19, "HISS": 0.03, "HSE06, relaxed": 0.25}}], "level_(+1/−1)_with_H⁻_alone_at_−1,_from_the_conduction_edge_eV": {"r²SCAN": 0.83, "HSE06": 0.68, "DD-PBE0": 0.2, "HISS": 0.43, "HSE06, relaxed": 0.63}, "methods_agree_on_its_sign": true, "lowest_hydroxyls_beside_two_trapped_electrons_at_charge_−1,_from_364_starts": [{"hydrogen_is": "a hydroxyl", "hydrogen": [{"nearest_O_Å": 0.985, "next_O_Å": 1.96, "between_those_O_Å": 2.77, "nearest_O's_metals": "Zn at 1.96 Å (3 O), Zn at 2.16 Å (5 O), In at 2.22 Å (3 O)", "Bader_charge_e": 0.62}], "trapped_electrons": {"in_a_bond_whose_level_is_mixed_with_r²SCAN's_highest_valence_state,_or_lies_under_it": "In with 3 O (and gains 0.62 e), In with 4 O (and gains 0.47 e)", "closest_of_those_metals": "In–In at 2.78 Å, against 3.11 in the perfect film"}, "H's_wavenumbers_cm⁻¹": [3402, 952, 798], "film's_change": {"furthest_move": "O by 1.63 Å", "move_over_0.5_Å": "2 O, 1 Zn and 1 In", "bonds_broken": "2 In–O"}, "atoms_within_3.5_Å_xyz": "H 0.00 0.00 0.00; O -0.12 -0.44 0.87; O -1.04 1.13 -1.22; Zn -2.06 -0.73 0.82; O 2.08 0.95 -1.15; Zn 0.52 1.02 2.33; In 1.37 -1.84 1.72; In 0.63 2.06 -2.16; O 2.35 0.02 2.05; O -1.48 1.86 2.03; O -2.80 -1.21 -0.81; In -1.69 2.77 0.00; Zn -2.57 0.32 -2.04", "formation_energy_eV": {"r²SCAN": -0.41, "HSE06": -0.74, "DD-PBE0": -1.27, "HISS": -1.06, "HSE06, relaxed": -0.77}}, {"hydrogen_is": "a hydroxyl", "hydrogen": [{"nearest_O_Å": 0.971, "next_O_Å": 2.32, "between_those_O_Å": 2.74, "nearest_O's_metals": "Zn at 2.19 Å (5 O), In at 2.20 Å (5 O), In at 2.30 Å (6 O)", "Bader_charge_e": 0.59}], "trapped_electrons": {"of_the_highest_filled_level": "In with 2 O has 45% (and gains 1.01 e)"}, "H's_wavenumbers_cm⁻¹": [3664, 841, 765], "film's_change": {"furthest_move": "In by 1.90 Å", "move_over_0.5_Å": "1 In", "bonds_broken": "2 In–O", "bonds_made": "1 In–O"}, "atoms_within_3.5_Å_xyz": "H 0.00 0.00 0.00; O 0.22 0.93 0.18; O -2.27 -0.20 0.44; O 0.32 -1.89 -1.54; Zn -1.78 1.73 0.56; In 1.41 1.68 -1.51; In 2.07 1.35 1.47; In -1.30 -2.82 -0.32; O 3.04 0.68 -0.25; O 2.15 -0.55 2.38; In -2.04 -0.75 2.45; O -0.56 -2.31 2.28", "formation_energy_eV": {"r²SCAN": -0.17, "HSE06": -0.46, "DD-PBE0": -0.92, "HISS": -0.63, "HSE06, relaxed": -0.5}}, {"hydrogen_is": "a hydroxyl", "hydrogen": [{"nearest_O_Å": 0.967, "next_O_Å": 2.38, "between_those_O_Å": 3.24, "nearest_O's_metals": "Zn at 1.88 Å (3 O), Zn at 2.03 Å (4 O)", "Bader_charge_e": 0.59}], "trapped_electrons": {"in_a_bond_whose_level_is_mixed_with_r²SCAN's_highest_valence_state,_or_lies_under_it": "In with 4 O (and gains 0.91 e), Zn with 3 O (and gains 0.24 e)", "closest_of_those_metals": "In–Zn at 2.78 Å, against 3.46 in the perfect film"}, "H's_wavenumbers_cm⁻¹": [3704, 974, 515], "film's_change": {"furthest_move": "O by 2.95 Å", "move_over_0.5_Å": "2 O and 2 Zn", "bonds_broken": "3 In–O and 2 Zn–O", "bonds_made": "1 In–O and 1 Zn–O"}, "atoms_within_3.5_Å_xyz": "H 0.00 0.00 0.00; O -0.53 0.27 0.76; O 2.12 -0.01 -1.09; Zn -2.25 0.92 0.39; Zn 0.22 -0.22 2.58; Ga 2.62 0.74 0.44; O 2.16 -0.17 2.00; O 1.93 2.63 0.22", "formation_energy_eV": {"r²SCAN": -0.16, "HSE06": -0.55, "DD-PBE0": -1.0, "HISS": -0.74, "HSE06, relaxed": -0.57}}], "that_level_with_the_lower_of_H⁻_and_a_hydroxyl_beside_two_trapped_electrons_eV": {"r²SCAN": 0.43, "HSE06": 0.22, "DD-PBE0": -0.29, "HISS": -0.09, "HSE06, relaxed": 0.17}, "methods_agree_on_that_one's_sign": false, "notes": ["The defect was undone at 38 minima of charge +1, and the film gained under 0.05 eV at each."], "run_times": ["rough r²SCAN relaxations of a search, in our DFT code, 173 runs (168 to 169 atoms): 165 to 5,190 s each on 4 vCPUs (AMD EPYC, Intel Xeon).", "r²SCAN single points at the search's sites, with the search for lower states, in our DFT code, 4 runs (169 atoms): 95 to 130 s each on one H200.", "r²SCAN relaxation and single point, in our DFT code, 9 runs (169 atoms): 12 to 20 s each on one H200.", "single points in HSE06, DD-PBE0, HISS, with the search for lower states, in our DFT code, 19 runs (168 to 169 atoms): 39 to 69 s each on one H200.", "HSE06 relaxation and single point, in our DFT code, 10 runs (168 to 169 atoms): 24 to 35 s each on one H200.", "r²SCAN relaxation and single point, in our DFT code, 5 runs (168 to 169 atoms): 263 to 652 s each on 8 vCPUs (AMD EPYC, Intel Xeon).", "rough r²SCAN relaxations of a search, in our DFT code (168 atoms): 80 s on 8 vCPUs (AMD EPYC).", "single points in r²SCAN, HSE06, DD-PBE0, HISS, with the search for lower states, in our DFT code (168 atoms): 137 s on one H200.", "single points in HSE06, with the search for lower states, in our DFT code (168 atoms): 43 s on one H200.", "the whole cell's rough r²SCAN force constants, by finite differences, in our DFT code, 16 runs (169 atoms): 122 to 184 s each on one H200.", "r²SCAN saddle search and single point, in our DFT code, 9 runs (169 atoms): 14 to 26 s each on one H200.", "HSE06 saddle search and single point, in our DFT code, 9 runs (169 atoms): 32 to 41 s each on one H200.", "the molecule H₂ in each method, in our DFT code (2 atoms): 47 s on one H200.", "r²SCAN saddle search and single point, in our DFT code (169 atoms): 276 s on 8 vCPUs (AMD EPYC).", "single points in HSE06, DD-PBE0, HISS, with the search for lower states, in our DFT code, 4 runs (169 atoms): 42 to 78 s each on one H100.", "HSE06 saddle search and single point, in our DFT code (169 atoms): 32 s on one H100.", "the whole cell's rough r²SCAN force constants, by finite differences, in our DFT code (169 atoms): 146 s on one H100.", "r²SCAN force constants by finite differences, in our DFT code, 9 runs (169 atoms): 10 to 21 s each on one H200.", "HSE06 relaxation and single point, in our DFT code, 3 runs (169 atoms): 25 to 41 s each on one H100.", "r²SCAN force constants by finite differences, in our DFT code, 3 runs (169 atoms): 592 to 1,187 s each on 8 vCPUs (Intel Xeon)."]}